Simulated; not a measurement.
{"formula": "MgH2", "space_group": "Pbca", "property": "Bader charges", "method": {"name": "r²SCAN, with Bader's analysis of the density", "program": "our DFT code", "known_error": "In our tests on over 100 crystals, our DFT code's and VASP's mean charges of an element differed by 0.01 e in the median, and by about 0.3 e at most, in perchlorates, where our DFT code's match a calculation with all the electrons."}, "notes": ["A Bader charge is not an oxidation state: in a salt it's usually smaller, and in an alloy it also counts how the atoms share the space.", "Our own script averages the atoms' charges, and gives any maximum of the density on a bond between two like atoms of a non-metal or metalloid to those atoms.", "The remaining notes are on the crystal's structure and ground state.", "The gap in r²SCAN is typically 20 to 30% too narrow, by our tests."], "caution": "The crystal's structure or ground state is in some doubt; see the notes after the results.", "values": {"mean_charges_e": {"Mg": 1.7, "H": -0.85}, "mean_basin_volumes_Å3": {"Mg": 5.6, "H": 10.6}}, "structure": {"cell": {"a": 4.743, "b": 9.294, "c": 4.87}, "sites": [["Mg", "8c", 0.2259, 0.117, 0.0305], ["H", "8c", 0.0129, 0.5255, 0.7578], ["H", "8c", 0.1605, 0.7041, 0.3782]], "relaxed_in": "r²SCAN", "starting_structure": "a calculated one from the Materials Project"}, "ground_state": {"method": "r²SCAN", "program": "our DFT code", "energy_above_hull_meV_per_atom": 47, "magnetic_order": "none"}, "notes_on_the_results": {"notes": ["The remaining notes are on the crystal's structure and ground state.", "The crystal lies 47 meV per atom above another structure of this formula, a measured one (COD 4124639) in space group P4_2/mnm."]}, "run_times": {"this_property": ["Our DFT code, r²SCAN single point with Bader charges (24 atoms, 180 k-points): 14 s on 4 vCPUs (AMD EPYC)."]}}